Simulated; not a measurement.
{"formula": "Cr3Ni", "space_group": "Cmmm", "property": "electric field gradients and quadrupole couplings", "method": {"name": "r²SCAN", "program": "our DFT code", "known_error": "In our tests on 74 crystals, none a known magnet or with a U, 83 quadrupole couplings lay typically 10% from the measured ones, but small ones can be far off, and in four salts with nearly degenerate d orbitals Fe's Mössbauer splittings were mostly 1.6 to 3 times too large."}, "notes": ["The gradients are for atoms at rest. Vzz is the tensor's principal value of largest size. A coupling is the size of eQVzz/h, for the isotope's tabulated quadrupole moment Q (Stone, IAEA, INDC(NDS)-0833, 2021). A site's number counts its element's sites in the structure's order.", "The gradient at Ni is less sure than the known error says. In our repeats of gradients over 0.3 × 10²¹ V/m² that passed our other checks, our DFT code's and VASP's sizes differed by over a quarter at 17 of 48 sites of Ni and 12 of 44 of Ir, against 4% of all others.", "The gradients are those of the magnetic state, whose order, uneven filling of the orbitals or slight distortion can give a site a gradient or an asymmetry that the structure's symmetry forbids. Where it makes a site's atoms differ, the largest is given. An NQR line leaves out the hyperfine field of that order, which would split it.", "The remaining notes are on the crystal's structure and ground state.", "r²SCAN puts the magnetic metals Cr, Fe and Co too low in energy beside many of their compounds, so one that has been made can seem unstable, most of all where that element is among its competing phases.", "r²SCAN can give a metal moments that are too large, or that the real one lacks, and can choose the wrong order."], "caution": "Some of these results are doubtful; see the notes after them.", "values": {"sites": {"Cr1": {"Vzz_1e21_V_per_m2": -1.21, "asymmetry": 0.33, "Vzz_axis": "along c", "isotope": "53Cr", "quadrupole_coupling_size_MHz": 4.4, "highest_NQR_line_MHz": 2.24}, "Cr2": {"Vzz_1e21_V_per_m2": 0.9, "asymmetry": 0.79, "Vzz_axis": "along b", "isotope": "53Cr", "quadrupole_coupling_size_MHz": 3.25, "highest_NQR_line_MHz": 1.79}, "Ni": {"Vzz_1e21_V_per_m2": 1.77, "asymmetry": 0.47, "isotope": "61Ni", "quadrupole_coupling_size_MHz": 6.93, "highest_NQR_line_MHz": 3.59}}}, "structure": {"cell": {"a": 3.031, "b": 4.019, "c": 8.089}, "sites": [["Cr", "2a", 0, 0, 0], ["Cr", "4l", 0, 0.5, 0.2593], ["Ni", "2d", 0, 0, 0.5]], "relaxed_in": "r²SCAN", "starting_structure": "a calculated one from the Alexandria database"}, "ground_state": {"method": "r²SCAN", "program": "our DFT code", "energy_above_hull_meV_per_atom": 68, "magnetic_order": "antiferromagnetic"}, "notes_on_the_results": {"notes": ["By Löwdin's projections, Cr1's d orbitals hold 5.08 electrons, and dxy + dx²−y² − (dxz + dyz)/2 − dz² is −0.02, with z along the axis of Vzz; Cr2's d orbitals hold 5.10 electrons, and dxy + dx²−y² − (dxz + dyz)/2 − dz² is −0.01, with z along the axis of Vzz. These counts move charge from anions to cations, so they compare only between sites with like neighbours, and to about 0.03 electron. A positive imbalance makes Vzz more positive, but uneven p orbitals, which aren't counted, often outweigh it.", "At Ni, a coarser mesh of k-points may change the gradient by up to a quarter, or by 0.04 × 10²¹ V/m² where it is small."]}, "run_times": {"this_property": ["Our DFT code, r²SCAN single point with electric field gradients, 2 runs (8 atoms, spin-polarised): 35 s (1,872 k-points) and 44 s (3,990 k-points) on 16 vCPUs (AMD EPYC).", "Our DFT code, r²SCAN single point (8 atoms, 864 k-points, spin-polarised): 20 s on 16 vCPUs (AMD EPYC).", "Together these used 26 vCPU-minutes."]}}